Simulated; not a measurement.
{"formula": "CrAsO4", "space_group": "Pnma", "property": "core-level binding energy in X-ray photoemission", "of": {"line": "As 3d5/2"}, "method": {"name": "r²SCAN+U (U = 1 eV on Cr) without the valence electrons' spin–orbit coupling, with a core electron taken out of one atom in a supercell of 96 atoms, and the valence electrons relaxed (ΔSCF)", "program": "dft", "known_error": "We have set no line with a U against a measurement. Without one, r²SCAN's own energies in crystals with a gap were usually too high, by up to 1.3 eV for a 1s line and 3.8 for others."}, "notes": ["The spins were started in the crystal's ferromagnetic order.", "Counted from the valence band's top, an energy tells as much of that top as of the atom's charge, and a spectrum that is counted from the Fermi level would lie higher.", "The energies are the calculation's own, with no measured line to set their scale. In the supercell, the DFT code's search for a lower state of the electrons was off. Satellites, vibrations and surfaces are left out.", "The remaining notes are on the crystal's structure and ground state.", "A real form can lie above another if it is made at high pressure or temperature. DFT can also misrank two forms, as r²SCAN puts rutile above anatase, and hcp Co above bcc.", "In our tests on oxides, the gap in r²SCAN with a U missed measured ones by 0.5 eV on average, and was about as often too wide as too narrow.", "r²SCAN+U can choose the wrong magnetic order, or give one to a crystal that really has none."], "caution": "The crystal's structure or ground state is in some doubt; see the notes after the results.", "structure": {"cell": {"a": 8.991, "b": 6.28, "c": 4.778}, "sites": [["Cr", "4a", 0, 0, 0], ["As", "4c", 0.1807, 0.25, 0.4775], ["O", "4c", 0.1144, 0.25, 0.8162], ["O", "4c", 0.3707, 0.25, 0.4125], ["O", "8d", 0.1253, 0.0246, 0.3267]], "relaxed_in": "r²SCAN+U (U = 1 eV on Cr)", "starting_structure": "a calculated one from the Materials Project"}, "values": {"binding_energy_from_the_valence_band_top_eV": 43.91, "counted_from": "the valence band's top"}, "ground_state": {"method": "r²SCAN+U", "program": "dft", "energy_above_hull_meV_per_atom": 19, "magnetic_order": "ferromagnetic", "kind_of_order_is_decided_in_this_method": false}, "notes_on_the_results": {"notes": ["The same calculation in plain r²SCAN gives 44.22 eV.", "The hole leaves the supercell charged. The DFT code adds 0.43 eV for its periodic images, with the electrons' permittivity of 4.5 to 4.8 that it gives in PBEsol+U.", "The remaining notes are on the crystal's structure and ground state.", "The crystal lies 19 meV per atom above another structure of this formula, one from our own calculations in space group Pbcn.", "The magnetic order is undecided, since the lowest states are too close to rank with confidence.", "The gap depends on the order: in r²SCAN+U and on the same k-points, another state, with opposed spins and no net moment, has a gap that is 0.28 eV wider."]}, "run_times": {"this_property": ["r²SCAN+U single point (24 atoms, 16 k-points, spin-polarised): 14 s on 4 vCPUs (AMD EPYC).", "PBEsol+U DFPT permittivity and Born charges with their ground state (24 atoms, 72 k-points, further k-points of its own for the field's response, spin-polarised): 55 s on 16 vCPUs (AMD EPYC).", "pydefect, image-charge correction: 2 s on 4 vCPUs (AMD EPYC).", "r²SCAN+U ΔSCF core-level binding energy from a ground state and a core-hole run (96 atoms, 4 k-points, spin-polarised): 3.3 min on 16 vCPUs (AMD EPYC).", "r²SCAN single point (24 atoms, 16 k-points, spin-polarised): 14 s on 4 vCPUs (AMD EPYC).", "r²SCAN ΔSCF core-level binding energy from a ground state and a core-hole run (96 atoms, 4 k-points, spin-polarised): 2.3 min on 16 vCPUs (AMD EPYC).", "Together these used 1.8 vCPU-hours."]}}